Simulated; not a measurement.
{"formula": "Ti4AlN2", "space_group": "Cmcm", "property": "plasma frequency and Fermi velocity", "method": {"name": "r²SCAN", "program": "The DFT code and BoltzTraP2 26.3.1", "known_error": "In our tests on 28 metals, its plasma frequencies missed the measured ones by 13% in the median and were mostly too high, most of all in the magnets Fe and FeSn, at 1.7 and 2.6 times the measured."}, "notes": ["BoltzTraP2 interpolated the bands from 574 irreducible k-points. The sums over the Fermi surface are at 300 K, without spin–orbit coupling. The plasma frequency is Drude's, unscreened. All electrons are taken to have one mean free path λ, which isn't calculated. Correlations that make electrons heavier are left out."], "structure": {"cell": {"a": 3.099, "b": 10.407, "c": 10.863}, "sites": [["Ti", "4a", 0, 0, 0], ["Ti", "4c", 0, 0.4091, 0.25], ["Ti", "8f", 0, 0.2584, 0.6017], ["Al", "4c", 0, 0.1088, 0.25], ["N", "8f", 0, 0.3657, 0.0598]], "relaxed_in": "r²SCAN", "starting_structure": "a calculated one from the Alexandria database"}, "values": {"plasma_frequency_eV": 3.05, "rms_fermi_velocity_1e5_m_per_s": 3.08, "resistivity_times_mean_free_path_1e-16_ohm_m2": 17.3, "lowest_plasma_frequency_eV": 1.81, "highest_plasma_frequency_eV": 4.34, "resistivity_times_mean_free_path_along_best_axis_1e-16_ohm_m2": 8.8, "resistivity_times_mean_free_path_along_worst_axis_1e-16_ohm_m2": 44.1}, "ground_state": {"method": "r²SCAN", "program": "dft", "energy_above_hull_meV_per_atom": 73, "magnetic_order": "none"}, "notes_on_the_results": {"notes": ["The plasma frequency is 4.34 eV along a, 2.42 along c and 1.81 along b, with a root mean square of 3.05. On their own k-mesh, these sums have 0.47 states per eV and atom at the Fermi level.", "The resistivity times λ is 8.80 × 10⁻¹⁶ Ω m² along a, 26.6 along c and 44.1 along b, with a harmonic mean of 17.3."]}, "run_times": {"this_property": ["r²SCAN single point with band energies, 5 runs (14 atoms, 324 k-points): from 13 s (bands at 96 k-points) to 24 s (bands at 220 k-points) on 16 vCPUs, summing to 97 s.", "BoltzTraP2, band interpolation and Boltzmann transport, 3 runs (14 atoms, 8 bands): from 4 s (96 irreducible k-points) to 5 s (574 irreducible k-points) on 4 vCPUs (Intel Xeon), summing to 13 s.", "Together these used 27 vCPU-minutes."]}}